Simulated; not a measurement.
{"formula": "CuAlF5", "space_group": "Immm", "property": "effective masses", "method": {"name": "r²SCAN without spin–orbit coupling or phonons, as the bare bands' conductivity masses, averaged over each edge's carriers at 300 K", "program": "The DFT code and BoltzTraP2 26.3.1", "known_error": "We have no test on magnets or on bands as narrow as its electrons' and holes', whose masses depend strongly on the functional, and whose real carriers often hop as small polarons."}, "notes": ["A carrier's mass is the harmonic mean over directions.", "The distance to the next band is the least at one k-point, among the states within 0.1 eV of the edge.", "The masses are averaged over magnetic domains.", "The moments are held in their order, which a real crystal may have lost at 300 K. Another order, even of nearly the same energy, can halve or double a heavy mass.", "Values are capped at 50 mₑ. A heavier mass is only rough, and the interpolation's noise can make it far too light.", "The remaining notes are on the crystal's structure and ground state.", "r²SCAN can choose the wrong magnetic order, or give one to a crystal that really has none."], "caution": "Some of these results are doubtful; see the notes after them.", "structure": {"cell": {"a": 3.549, "b": 6.143, "c": 7.286}, "sites": [["Cu", "2a", 0, 0, 0], ["Al", "2c", 0.5, 0.5, 0], ["F", "2d", 0.5, 0, 0.5], ["F", "4h", 0, 0.2936, 0.5], ["F", "4i", 0, 0, 0.2526]], "relaxed_in": "r²SCAN", "starting_structure": "a calculated one from the Materials Project"}, "values": {"electron_mass_mₑ": 14, "electron_masses_by_direction_mₑ": {"along c": 9.9, "along b": 13, "along a": 30}, "electron_density_of_states_mass_mₑ": 11, "effective_density_of_conduction_states_at_300_K_per_cm3": 8.8e+20, "distance_to_the_next_conduction_band_of_its_spin_eV": 4.71, "hole_mass_mₑ": 8.9, "hole_masses_by_direction_mₑ": {"along a": 3.3, "along b": 30, "along c": "over 50"}, "hole_density_of_states_mass_mₑ": 17, "effective_density_of_valence_states_at_300_K_per_cm3": 1.7e+21, "distance_to_the_next_valence_band_of_its_spin_eV": 0.68}, "ground_state": {"method": "r²SCAN", "program": "dft", "energy_above_hull_meV_per_atom": 50, "magnetic_order": "antiferromagnetic"}, "notes_on_the_results": {"notes": ["Holes: 3.30 mₑ along a, 29.8 along b and 11000 along c, with a harmonic mean of 8.92. Their density-of-states mass, with all bands and valleys, is 16.7 mₑ. At the edge's own wavevector, the next band of its spin lies 0.77 eV lower. Among the states within 0.1 eV of the edge, that vertical distance falls to about 0.68 eV.", "The gap of these bands, 1.43 eV, is well under HSE06's, 4.76, but HSE06 can overstate the gaps of such compounds, so either may be the nearer.", "The magnetic cell is twice as large as the crystal's primitive cell. That folds the bands, so the next band can be the same one, brought from another wavevector.", "The remaining notes are on the crystal's structure and ground state.", "Without a U, the gap in r²SCAN of a compound with moments on an open d shell can be several times too narrow."]}, "run_times": {"this_property": ["r²SCAN single point with band energies, 4 runs (14 atoms, 288 k-points, spin-polarised): from 20 s (bands at 106 k-points) to 33 s (bands at 320 k-points) on 16 vCPUs (AMD EPYC), summing to 1.8 min.", "BoltzTraP2, band interpolation and Boltzmann transport (14 atoms, 4 bands, 367 irreducible k-points): 4 s on 4 vCPUs (AMD EPYC).", "Together these used 29 vCPU-minutes."]}}